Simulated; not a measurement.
{"formula": "C10H11NO4S", "space_group": "P-1", "property": "effective masses", "method": {"name": "r²SCAN+rVV10 without spin–orbit coupling or phonons, as the bare bands' conductivity masses, averaged over each edge's carriers at 300 K", "program": "The DFT code and BoltzTraP2 26.3.1"}, "notes": ["A carrier's mass is the harmonic mean over directions.", "The distance to the next band is the least at one k-point, among the states within 0.1 eV of the edge.", "A density-of-states mass gives the effective density of states at 300 K, and can lie under the conductivity mass where a band isn't parabolic.", "Values are capped at 50 mₑ. A heavier mass is only rough, and the interpolation's noise can make it far too light.", "Coordinates of k are in the reciprocal axes of the conventional cell.", "The remaining notes are on the crystal's structure and ground state.", "In a crystal of molecules, the gap in r²SCAN+rVV10 was typically 35 to 45% narrower than by G₀W₀ in our tests."], "values": {"electron_mass_mₑ": 14, "electron_masses_by_direction_mₑ": {"at 20° from [110]": 6.8, "at 13° from [1−10]": 24, "at 14° from the normal to the ab plane": 42}, "electron_density_of_states_mass_mₑ": 12, "effective_density_of_conduction_states_at_300_K_per_cm3": 1e+21, "conduction_bottom_at": "near k = (0.07, −0.19, 0.15)", "distance_to_the_next_conduction_band_eV": 0.0, "hole_mass_mₑ": 7.6, "hole_masses_by_direction_mₑ": {"at 26° from a": 3.4, "at 7° from [11−1]": 10, "at 4° from [011]": "over 50"}, "hole_density_of_states_mass_mₑ": 8.2, "effective_density_of_valence_states_at_300_K_per_cm3": 5.9e+20, "valence_top_at": "zone-boundary point k = (0.5, 0.5, 0)", "distance_to_the_next_valence_band_eV": 0.14}, "structure": {"cell": {"a": 6.747, "b": 9.439, "c": 9.223, "alpha": 65.02, "beta": 86.2, "gamma": 88.13}, "sites": [["C", "2i", 0.0574, 0.4146, 0.2176], ["C", "2i", 0.0463, 0.8458, 0.3706], ["C", "2i", 0.0901, 0.2792, 0.9015], ["C", "2i", 0.109, 0.6899, 0.1354], ["C", "2i", 0.1396, 0.552, 0.8193], ["C", "2i", 0.182, 0.5371, 0.1934], ["C", "2i", 0.2156, 0.4006, 0.88], ["C", "2i", 0.2599, 0.8455, 0.3085], ["C", "2i", 0.3686, 0.696, 0.4076], ["C", "2i", 0.3707, 0.9919, 0.2858], ["H", "2i", -0.0352, 0.9423, 0.2833], ["H", "2i", -0.0278, 0.7363, 0.3967], ["H", "2i", 0.0448, 0.8623, 0.4811], ["H", "2i", 0.1121, 0.2957, 0.2625], ["H", "2i", 0.1457, 0.1602, 0.9462], ["H", "2i", 0.3369, 0.5136, 0.218], ["H", "2i", 0.2909, 0.0955, 0.2071], ["H", "2i", 0.3692, 0.3781, 0.9103], ["H", "2i", 0.3775, 0.4013, 0.5526], ["H", "2i", 0.3777, 0.9962, 0.402], ["H", "2i", 0.4783, 0.0045, 0.7648], ["O", "2i", 0.2033, 0.8147, 0.7323], ["O", "2i", 0.279, 0.5731, 0.4861], ["O", "2i", 0.443, 0.6511, 0.8322], ["O", "2i", 0.4367, 0.293, 0.6024], ["N", "2i", 0.2709, 0.6813, 0.793], ["S", "2i", 0.272, 0.8447, 0.1048]], "relaxed_in": "r²SCAN+rVV10", "starting_structure": "a measured one from the Crystallography Open Database"}, "ground_state": {"method": "r²SCAN+rVV10", "program": "dft", "energy_above_hull_meV_per_atom": 304, "magnetic_order": "none"}, "notes_on_the_results": {"notes": ["Holes, whose edge lies at the zone-boundary point k = (0.5, 0.5, 0): 3.37 mₑ at 26° from a, 10.2 at 7° from [11−1] and 3900 at 4° from [011], with a harmonic mean of 7.60. Their density-of-states mass, with all bands and valleys, is 8.25 mₑ. At the edge's own wavevector, the next band lies 0.29 eV lower. Among the states within 0.1 eV of the edge, that vertical distance falls to about 0.14 eV.", "The remaining notes are on the crystal's structure and ground state.", "Its volume ends 8% smaller than in the measured structure from which it began. The calculation leaves out thermal and zero-point expansion."], "on_the_method": {"known_error": "We have no test on crystals of molecules or on bands as narrow as its electrons' and holes', whose masses depend strongly on the functional, and whose real carriers often hop as small polarons."}}, "run_times": {"this_property": ["r²SCAN+rVV10 single point with band energies, 5 runs (54 atoms, 24 k-points): from 12 s (bands at 1 k-point) to 36 s (bands at 300 k-points) on 16 vCPUs, summing to 2.1 min.", "BoltzTraP2, band interpolation and Boltzmann transport (54 atoms, 4 bands, 310 irreducible k-points): 3 s on 4 vCPUs (AMD EPYC).", "Together these used 34 vCPU-minutes."]}}